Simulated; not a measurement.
{"formula": "CoAs2", "space_group": "P2_1/c", "property": "point defect", "of": {"defect": "S on As's site", "site": ["As", "4e", 0.1571, 0.1344, 0.8259]}, "method": {"name": "HSE06 supercell at one k-point, with the atoms held where r²SCAN left them after a search in PBEsol, and corrected for its size", "program": "VASP 6.6.1, with our DFT code for the band gap and the permittivities, our DFT code for the step to the valence-band top, and pydefect 0.10.1 for the correction", "known_error": "Twenty donors' levels were 0.13 eV from measured ones on average, but the eight deeper than 0.1 eV were 0.3 off and the worst 1.2. Any check of this hybrid's levels against measurement, here or in the notes, used r²SCAN's step from the supercell's highest filled level to the valence-band top. None was repeated with the hybrid's own step, which is used here. That step is calculated in our DFT code, and is taken to be the same in VASP."}, "notes": ["Only the nearest neighbours are listed, so longer bonds may be left out.", "HSE06 may make the gap of a non-magnetic compound of Co far too wide, as it does pyrite's by over 1 eV, so levels may lie nearer one edge or both than is given."], "caution": "Some of these results are doubtful; see the notes after them.", "structure": {"cell": {"a": 5.886, "b": 5.847, "c": 5.937, "beta": 115.78}, "sites": [["Co", "4e", 0.2286, 0.0012, 0.2157], ["As", "4e", 0.1571, 0.1344, 0.8259], ["As", "4e", 0.3459, 0.6324, 0.1335]], "relaxed_in": "r²SCAN", "starting_structure": "a measured one from the Crystallography Open Database"}, "values": {"host_band_gap_eV": 0.28, "stable_charges": [1, 0], "further_charges_may_be_stable": true, "transition_levels": [{"charges": "+1/0", "above_valence_band_eV": null, "below_conduction_band_eV": null}]}, "ground_state": {"method": "r²SCAN", "program": "our DFT code", "energy_above_hull_meV_per_atom": 0, "magnetic_order": "none"}, "notes_on_the_results": {"notes": ["Charges from +1 to −1 were calculated, in a supercell of 72 atoms whose images lie 10.7 Å apart. There, at one mean-value k-point, away from Γ, VASP relaxed nine defect structures with PBEsol, and then, with r²SCAN, the best at each charge that the defect held. A relaxation stops, often at its first step in the second functional, once it is predicted to gain under 4 meV more in the first or 8 meV in the second, and that gain is counted. One that runs out of steps may have up to 50 meV left. The size correction (after Kumagai and Oba) uses a static permittivity of 32 to 39 by axis, from our DFT code's perturbation theory with r²SCAN. That functional gives this crystal a direct gap of only 0.30 eV, so the permittivity is a rough one, from a coarse k-mesh that avoids the points of high symmetry. Of two sites it is on the one that is lowest at a charge of +1, by 0.23 eV in PBEsol. Its other charges were started only there, and on another site its levels may differ.", "VASP then ran HSE06 on two of the defect's structures and on the perfect cell, with the atoms held. Those are the states that were stable in r²SCAN or might become so, and the hybrid hasn't tested any other charge. The valence-band top is the perfect cell's highest level, moved by HSE06's own step from its k-point to the true top, and the gap of 0.3 eV is HSE06's by our DFT code. The step from the perfect cell's highest filled level to the valence-band top is 0.18 eV, by two HSE06 runs in our DFT code on r²SCAN's structures: the perfect supercell at its one k-point, and the crystal's own cell on a k-mesh. Having only one k-point shifts that level, usually downwards through the exact exchange, and counting the step from it cancels that error.", "A carrier that is widely spread in r²SCAN isn't shown to be localised in the hybrid. In so small a cell its exchange with itself and the size correction then make its level too deep, so that isn't settled.", "As the Fermi level rises through the gap, the defect's charge goes from +1 to 0. (+1/0) isn't settled, and came out 0.15 eV above the valence-band top and 0.13 eV below the conduction-band bottom. No negative state was found to be stable in the gap.", "Counting from the valence-band top, the study from r²SCAN's energies, in the same gap, has (+1/0) shallow, under 0.01 eV from the conduction-band bottom by a hydrogen-like model.", "At a charge of +1, it has 3 Co at 2.19 to 2.27 Å and 1 As at 2.46 Å, where As had 3 Co at 2.31 Å and 1 As at 2.47 Å. At a charge of 0, with one unpaired electron and 49% of the atoms' spin on five Co, it has 3 Co at 2.20 to 2.27 Å and 1 As at 2.45 Å, where As had 3 Co at 2.31 Å and 1 As at 2.47 Å.", "At a charge of −1 the extra electrons spread widely from each of the search's usual starting structures that settled in PBEsol, whose conduction band lies too low. So four distorted starting structures were relaxed again at a k-point where that band lies 0.09 eV higher. None gave a settled structure with those electrons localised in the gap. A DX centre isn't ruled out.", "The remaining notes are on the crystal's structure and ground state.", "In r²SCAN, a gap as narrow as this crystal's is often half the real one, or less."]}, "run_times": {"this_property": ["Our DFT code, r²SCAN single point (12 atoms, 48 k-points): 10 s on 4 vCPUs (AMD EPYC).", "Our DFT code, HSE06 single point with band energies, 2 runs (12 atoms, 96 k-points): 3.5 min (bands at 5 k-points) and 4.3 min (bands at 7 k-points) on 16 vCPUs (AMD EPYC).", "Our DFT code, r²SCAN single point with band energies (12 atoms, 5×5×5 k-mesh, bands at 4 k-points): 11 s on 4 vCPUs (AMD EPYC).", "Our DFT code, r²SCAN DFPT permittivity and Born charges with their ground state (12 atoms, 48 k-points): 5.2 min on 16 vCPUs (AMD EPYC).", "Our DFT code, r²SCAN DFPT Γ-point phonons with their ground state (12 atoms, 48 k-points): 21 min on 16 vCPUs (AMD EPYC).", "pydefect, finite-size charge corrections, 9 runs: 2 s each on 4 vCPUs (Intel Xeon), summing to 18 s.", "Our DFT code, HSE06 single point of the perfect supercell for the step to the valence-band top (72 atoms, 1 k-point): 26 s on 16 vCPUs (Intel Xeon).", "Our DFT code, HSE06 single point with band edges for the step to the valence-band top (12 atoms, 125 k-points): 22 s on 16 vCPUs (Intel Xeon).", "Its runs, timed or not, include those on the perfect crystal, and the semilocal search for the defect's structures."]}}